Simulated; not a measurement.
{"step": "Al(CH3)3* + CuCl* → Al(CH3)3Cl* + Cu*", "face": "θ-CuAl₂(101)", "about": "Part of a network of reactions for the thermal atomic layer deposition of CuAl2 on itself. The slab was cut from the crystal at rev-vdW-DF2's lattice (a = 6.044, c = 4.870 Å), and is 6.3 Å thick, with its lowest 42% of atoms held and Al and Cu outermost. In rev-vdW-DF2 its surface energy is 20% above that of the lowest face that was tried, (001), at chemical potentials midway between those of the film's equilibria with its two neighbouring solids. In rev-vdW-DF2's tests of this slab with Cl, CO and an adatom, a finer k-mesh than the energies' moved an energy of adsorption by up to 0.03 eV (2.5%), a wider cell (where the site was the same) by 0.01 eV (1.1%), and more held layers by 0.11 eV (10.4%), where the percentages are of those energies' mean size. By rev-vdW-DF2's static energies this ending would take up more Al even at the film's Al-poor limit, so a lone fragment here binds to a face that would probably be partly covered. The film is taken to be this form of the crystal, though it may grow in another, or be amorphous.", "method": "Plane-wave PAW DFT in our DFT code. rev-vdW-DF2 made the structures and vibrations, from starts that learned potentials proposed, and r²SCAN+rVV10, optB88-vdW and RPBE are single points on those structures. optB88-vdW is close kin to rev-vdW-DF2, so their agreement shows little, and RPBE has no dispersion, so it binds large fragments too weakly. A star marks what is adsorbed. Each fragment is alone in its cell on a clean face, where a film that grows is crowded and rough. Energies are electronic, with no zero-point energy unless they say so. The slab is Al48Cu24, with its lowest 30 atoms held, in a cell of 1.41 nm² by 27.5 Å, with a dipole correction. Its k-mesh is 2×2 shifted for structures and 3×3 shifted for energies, which are extrapolated from a Gaussian smearing of 0.2 eV. Each energy had a search for lower electronic states. rev-vdW-DF2's also tested for a magnet, and the other methods have spin only where it found one. Wavenumbers are with the slab held still, so by the reduced mass the stretch of a bond to one of its atoms is too low, by up to about half where that atom is much the lighter. Reactants and products are each at their lowest found, and apart, from runs that aren't among those timed here. For a metal complex that any cycle doses, a whole silane, H2, O2, O3 and N2O, that is only among the forms in which it lands from the gas. Atoms count as bonded within 1.22 times the sum of their covalent radii plus 0.1 Å, and hollows of different stacking aren't told apart.", "search": "The learned potential PET-MAD began 36 scans and 80 guesses with the bonds half made, and refined the lowest. DFT tried 1 of the lowest paths, and a lower one may exist. Moves between sites and conformers are taken to be faster than the step. One calculator jumped between all these structures, which is the likely cause of any warning on its trajectory's energy.", "known_errors": ["Against 15 barriers of small molecules on Ru, Rh, Ir and NiAl, derived from measurements (three are those of functionals that match molecular beams, one of them RPBE), the mean absolute error was 0.41 eV (46% of the mean size) in rev-vdW-DF2, 0.50 (55%) in r²SCAN+rVV10, 0.35 (39%) in optB88-vdW and 0.16 (18%) in RPBE. On average rev-vdW-DF2 put the 7 from the gas 0.56 eV (77%) too low, the 5 splittings on the surface 0.29 eV (31%) too low and the 3 recombinations 0.28 eV (22%) too high. In rev-vdW-DF2, 29 differences between them of over 0.2 eV (0.87 on average) were 58% off, and 86% had the right sign. So rev-vdW-DF2 missed our pass mark (0.2 eV and 25%, with differences under 50% off and 85% right in sign). RPBE met it. Trends between faces are barely tested. No measured case had a halogen, a precursor or a large ligand, or was on Mo or a silicide.", "In all 26 whole reactions that were checked against tabulated enthalpies (of metal halides, carbonyls and RuO₄), all four methods put the way from the gaseous precursor to the film too far uphill, by a mean 1.6 to 1.9 eV a molecule (47% to 57% of the mean size). Their spread doesn't show this error, and how it's shared among the steps is unknown.", "A random 162 steps were searched again on PET-MAD alone, about three times as hard and from another seed. In rev-vdW-DF2 its top was over 0.1 eV lower (about 14% of a typical barrier) in 24, and that much higher in 11. Only 10 of the lower ones were converged saddles that lead to the products, and those were at most 0.5 eV lower.", "As a test of the program alone, VASP made r²SCAN+rVV10 single points on the same structures for 1099 steps of smaller fragments without spin. Its barriers differed from our DFT code's by a mean 0.004 eV (0.6% of their mean size), and by at most 0.03."], "outcome": "On the lowest proposed path DFT couldn't converge this step's saddle, so the barrier is only an estimate, which may be too high or too low. The top is no stationary point: DFT relaxed it with its reacting coordinates held where PET-MAD's path was highest, and with springs on any other bond within the adsorbate that was about to part. Its distances from the slab were held too, as a first relaxation slid away from that point or was otherwise unsound. ", "reaction_energy_eV": {"rev-vdW-DF2": 0.15, "r²SCAN+rVV10": 0.3, "optB88-vdW": 0.07, "RPBE": -0.05, "range": "0.35 eV, 246% of their mean size (0.23 eV without RPBE)", "signs": "differ, but only by RPBE's"}, "in_rev-vdW-DF2": {"apart": {"Al(CH3)3*": "Al to 1 Al and 1 Cu; C to 1 Al", "CuCl*": "Cu to 5 Al and 1 Cu; Cl to 1 Al", "Al(CH3)3Cl*": "Cl to 1 Al", "Cu*": "Cu to 5 Al and 1 Cu"}, "at_the_top": {"bonds_to_the_slab_Å": {"Cu14–Cu(s)": [2.34], "Cu14–Al(s)": [2.57, 2.6], "Cl15–Al(s)": [2.36]}, "own_bonds_Å": {"Al1–C2": 1.99, "Al1–C6": 1.96, "Al1–C10": 1.96, "Cu14–Cl15": 2.17}, "bader_charge_e": -0.76, "bader_charges_e": {"Al1": 2.25, "C2": -0.73, "C6": -0.74, "C10": -0.75, "Cu14": -0.06, "Cl15": -0.73}, "work_function_eV": {"clean": 4.6, "with_it": 4.17}, "d_band_centre_of_the_bonded_atoms_when_clean_eV": -3.3, "largest_move_of_a_slab_atom_Å": 0.17, "wavenumbers_cm-1": "43i 38i 23i 18 35 49 62 68 75 90 121 152 158 168 182 201 261 312 507 537 549 599 617 665 692 729 793 1068 1182 1190 1381 1386 1392 1397 1401 1405 2781 2911 2912 2926 2976 2990 2996 3007 3016", "structure_Å": "Al1 0.00 0.00 4.32; C2 -1.59 -0.14 3.14; H3 -1.17 -0.21 2.10; H4 -2.25 0.74 3.14; H5 -2.19 -1.02 3.44; C6 -0.04 -0.86 6.08; H7 -1.04 -1.22 6.36; H8 0.32 -0.19 6.87; H9 0.64 -1.73 6.09; C10 1.57 0.96 3.64; H11 2.22 1.35 4.43; H12 1.29 1.79 2.97; H13 2.18 0.27 3.02; Cu14 -2.22 -1.78 1.45; Cl15 -1.00 -3.46 2.10; Al(s) -0.91 -1.23 -0.73; Cu(s) -2.97 -2.92 -0.45; Al(s) -4.13 -0.74 0.08; Al(s) -1.22 -4.60 0.05"}}, "run_times": ["a search for a fragment's poses with the learned potential PET-MAD (85 atoms): 1,785 s on 16 vCPUs (Intel Xeon).", "a search for a step's saddles with the learned potential PET-MAD (87 atoms): 3,389 s on 16 vCPUs (Intel Xeon).", "rev-vdW-DF2 search for a saddle and its ends in our DFT code, with the learned potential PET-MAD choosing the steps (87 atoms): 1,676 s on 16 vCPUs (Intel Xeon).", "rev-vdW-DF2 relaxation of a slab in our DFT code (72 atoms): 53 s on 16 vCPUs (Intel Xeon).", "rev-vdW-DF2 single point on a slab in our DFT code, with a search for lower electronic states, 3 runs (72 to 87 atoms): 17 to 492 s each on 16 vCPUs (AMD EPYC, Intel Xeon).", "r²SCAN+rVV10 single point on a slab in our DFT code, with a search for lower electronic states, 2 runs (72 to 87 atoms): 146 to 266 s each on 16 vCPUs (AMD EPYC, Intel Xeon).", "optB88-vdW single point on a slab in our DFT code, with a search for lower electronic states, 2 runs (72 to 87 atoms): 40 to 112 s each on 16 vCPUs (AMD EPYC, Intel Xeon).", "RPBE single point on a slab in our DFT code, with a search for lower electronic states, 2 runs (72 to 87 atoms): 37 to 42 s each on 16 vCPUs (AMD EPYC).", "rev-vdW-DF2 relaxation of a held top in our DFT code, with the learned potential PET-MAD choosing the steps (87 atoms): 93 s on 16 vCPUs (Intel Xeon).", "rev-vdW-DF2 force constants of an adsorbate by finite differences in our DFT code, 3 runs (87 atoms): 477 to 1,271 s each on 16 vCPUs (AMD EPYC, Intel Xeon)."]}